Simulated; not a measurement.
{"stack_from_the_bottom_up": "Ru(0001) | 2 atomic planes of TiN(001) | Ru(0001)", "subject": "The electrical resistance and the adhesion of a thin crystalline layer between two conductors, as at the floor of a via in a chip's wiring.", "series": ["Conductors on both sides of 2 atomic planes of TiN(001) (what changes is the conductor, and with it the match of the lattices)", "Films of TiN(001) between two crystals of Ru(0001) (what changes is the film's thickness)"], "method": {"structure": "Plane-wave PAW r²SCAN in our DFT code, at 0 K, with a smooth cutoff centred on 510 eV and no spin–orbit coupling. The slab has 204 atoms and 100 Å², with vacuum beyond it and a dipole correction. Its crystals share one plane lattice, at which each bulk was relaxed along the normal. Each lead's outer planes keep that bulk's spacing, and the upper ones move as one block. The rest was relaxed with 8 k-points in the plane and 0.2 eV of Gaussian smearing, without spin.", "search": "The learned potentials PET-MAD-XS and PET-MAD proposed forms, in 360 relaxations and short anneals. Those varied each crystal's translation and twin, and the number of each lead's atoms at its face (by whole formula units), which come from or go to its bulk. 2 of 2 independent searches ended within 0.01 J/m² of PET-MAD's lowest. r²SCAN relaxed 6 forms, and the lowest that kept both leads' crystals whole is given, whose start PET-MAD had put 0.05 J/m² over its own. The faces, their terminations and orientation, and the repeat were chosen, and not searched. The interfaces were kept sharp, so mixing and reaction weren't tried.", "resistance": "Landauer transmission at zero bias between two semi-infinite perfect crystals, from plane-wave PAW DFT in our DFT code, in r²SCAN, PBEsol and LAK (the meta-GGA of Lebeda, Aschebrock and Kümmel), all on one structure. The junction's potential comes from a slab of 380 atoms, with about 15 Å or more of each crystal, k-points that span 38 Å or more, a Gaussian smearing of 0.1 eV and no search for lower electronic states. Each crystal's potential comes from a bulk run of its own. The plane waves fade out smoothly around 510 eV in r²SCAN, 480 eV in PBEsol and 570 eV in LAK. The conductance per area, G, is averaged over the electrons' energies at 300 K, with the atoms at rest, and is summed over 52 inequivalent k-points in r²SCAN, on a fixed mesh of 10×10. With G₁ and G₂ the perfect crystals' ballistic conductances, the specific resistance is 1/G − (1/G₁ + 1/G₂)/2, a formula that takes the arriving electrons' directions to be randomised. 1 fΩ m² is 10⁻¹⁵ Ω m².", "adhesion": "The work of adhesion parts two materials. A bare lead is left with a perfect, pure face, for which any atoms come from or go to its bulk, and a film stays on its other side. The stack has the same layers from both ends, so only its upper side was parted. Each half keeps the stack's plane lattice, and was shaken and relaxed by r²SCAN, with no search for reconstructions. The energies are single points with 18 k-points and 0.15 eV of smearing, extrapolated to none, each with a search for lower electronic states, which tries other magnetic orders in r²SCAN only. PBEsol and RPBE use r²SCAN's structures, scaled evenly to their own mean volume of the two leads."}, "checks_and_errors": {"resistance": "This method missed its lab check. On sharp joins of 27 pairs of elemental metals, the main method differed from the resistances measured in cold, mostly sputtered multilayers by a factor of 1.8 on average, with 16 too high, and several off by over threefold. A magnet counted by a quarter of the sum of its two spins' resistances. Without the 4 pairs that mix most in those samples the mean factor was 1.6. Where two pairs' measurements differ by over 75%, it ordered them rightly 83% of the time. Through a layer of h-BN it was many orders of magnitude under the one measurement, whose transferred sheet may not have been in clean contact. We found no usable measurement for a conducting liner, a residue or a compound's join. As a second code, SIESTA with TBtrans repeated 88 of our smaller junctions in PBEsol, on the same structures and by the same formula. Of those, 53 had a liner or residue, and 81 were drawn at random. It gave no result on 2 more. It hadn't finished 2 more. Our DFT code's whole resistance differed from SIESTA's by a median 1.9%, and by at most 17%.", "adhesion": "Works of adhesion missed our lab check, on 12 similar pairs, nearly all with Cu. Clean cells at 0 K differed from the measurements, most of which were made hot, by 99% of their size on average (10 too high).", "our_tests_of_these_stacks": "In 12 stacks, longer leads with refined k-points moved the resistance by under 4%, but by 9% through graphene. In eight, denser k-points moved the work by under 1%. Relaxing 4 Å more of each lead moved the work by up to 3%, and the resistance by up to 4% in six joins and by 5, 9 and 21% through three crystalline films. In 11 such stacks drawn at random, a search of twice the effort from another seed found a form over 0.01 J/m² lower once, by 0.08 J/m². The match matters more: Mo(001) | TiN(001) | Mo(001) had about three times the resistance and twice the adhesion with Mo[100] along TiN[110], atom for atom, as with their cube axes aligned, at 8:9 cells.", "limits": "The film has no vacancies or grain boundaries, and its atoms are at rest, so it lacks a real film's own resistivity, and its resistance needn't rise with its thickness. A real liner is often amorphous, off its formula or oxidised. A small repeat has no widely spaced misfit dislocations, and fixes the crystals' orientation and strain."}, "layers_in_r²SCAN": {"lower Ru": {"crystal": "hcp", "surface_cells": 16, "principal_strains_in_the_plane_percent": [0.1, -1.0], "strain_along_the_normal_percent": 0.3}, "TiN": {"crystal": "rock salt", "surface_cells": 11, "principal_strains_in_the_plane_percent": [2.1, -0.1], "height_from_its_lowest_atom_to_its_highest_A": 2.4, "mean_and_largest_distance_of_an_atom_from_its_crystal's_site_A": [0.09, 0.19], "least_angle_between_its_closest_rows_of_metal_atoms_and_those_of_the_crystal_below_deg": 4}, "upper Ru": {"crystal": "hcp", "surface_cells": 16, "principal_strains_in_the_plane_percent": [0.1, -1.0], "strain_along_the_normal_percent": 0.3, "least_angle_between_its_closest_rows_of_metal_atoms_and_those_of_the_crystal_below_deg": 4}, "atoms_added_to_the_lower_and_the_upper_lead's_perfect_face": [0, 0]}, "resistance": {"by_method": {"r²SCAN": {"specific_resistance_fOhm_m2": 1.7, "conductance_per_fOhm_m2": 0.437, "perfect_crystal's_ballistic_conductance_per_fOhm_m2": 1.69, "percent_of_channels_reflected": 74.1, "change_in_the_resistance_on_every_other_k_point_percent": 2.6}, "PBEsol": {"specific_resistance_fOhm_m2": 1.57, "conductance_per_fOhm_m2": 0.4615, "perfect_crystal's_ballistic_conductance_per_fOhm_m2": 1.68, "percent_of_channels_reflected": 72.5, "change_in_the_resistance_on_every_other_k_point_percent": 2.6}, "LAK": {"specific_resistance_fOhm_m2": 1.84, "conductance_per_fOhm_m2": 0.4124, "perfect_crystal's_ballistic_conductance_per_fOhm_m2": 1.7, "percent_of_channels_reflected": 75.7, "change_in_the_resistance_on_every_other_k_point_percent": 2.8}}, "range_across_methods_as_percent_of_their_mean": 15.6, "what_it_adds_to_a_via_of_10_by_10_nm_in_r²SCAN_ohm": 17.0}, "adhesion": {"TiN | upper Ru": {"work_of_adhesion_J_m2": {"r²SCAN": 2.02, "PBEsol": 2.34, "RPBE": 1.37}, "work_functions_of_the_parted_faces_in_r²SCAN_eV": {"lower half": 2.96, "upper half": 4.97}}}, "with_copper_for_comparison": {"Cu(111) | 2 atomic planes of TiN(001) | Cu(111)": {"specific_resistance_fOhm_m2": {"r²SCAN": 1.26, "PBEsol": 1.24, "LAK": 1.28}, "work_of_adhesion_J_m2": {"r²SCAN": 1.48, "PBEsol": 1.62, "RPBE": 0.89}}}, "bonds_and_charges_in_r²SCAN": {"lower Ru | TiN": {"spacing_of_the_two_first_layers_A": 2.28, "their_ranges_of_heights_A": [0.43, 0.33], "pairs_of_the_two_materials": {"Ru-N": {"shortest_A": 2.21, "within_2.59_A": {"per_nm2": 10.0, "mean_A": 2.33}}, "Ru-Ti": {"shortest_A": 2.41, "within_3.48_A": {"per_nm2": 40.8, "mean_A": 2.92}}}, "atoms_at_the_interface": {"lower Ru": {"Ru": {"atoms": 16, "mean_bader_charge_e": -0.12}}, "TiN": {"Ti": {"atoms": 11, "mean_bader_charge_e": 1.79}, "N": {"atoms": 11, "mean_bader_charge_e": -1.66}}}}, "TiN | upper Ru": {"spacing_of_the_two_first_layers_A": 2.28, "their_ranges_of_heights_A": [0.33, 0.42], "pairs_of_the_two_materials": {"N-Ru": {"shortest_A": 2.21, "within_2.59_A": {"per_nm2": 10.0, "mean_A": 2.33}}, "Ti-Ru": {"shortest_A": 2.41, "within_3.48_A": {"per_nm2": 40.8, "mean_A": 2.92}}}, "atoms_at_the_interface": {"TiN": {"Ti": {"atoms": 11, "mean_bader_charge_e": 1.79}, "N": {"atoms": 11, "mean_bader_charge_e": -1.66}}, "upper Ru": {"Ru": {"atoms": 16, "mean_bader_charge_e": -0.12}}}}, "the leads' deeper relaxed planes": {"lower Ru": {"Ru": {"atoms": 32, "mean_bader_charge_e": 0.01}}, "upper Ru": {"Ru": {"atoms": 32, "mean_bader_charge_e": 0.01}}}, "net_bader_charge_e_per_nm2": {"lower Ru": -1.5, "TiN": 3.0, "upper Ru": -1.5}}, "structure": {"about": "The relaxed slab. Its first 32 atoms and its next 32 are perfect crystal, which the lower and the upper lead continue.", "cell_A": [[9.6549, 0.0, 0.0], [2.9465, 10.3986, 0.0], [0.0, 0.0, 37.0]], "atoms_A": [["Ru", -0.001, 0.002, 8.636], ["Ru", 2.597, 0.652, 8.636], ["Ru", 5.195, 1.302, 8.636], ["Ru", 7.793, 1.952, 8.636], ["Ru", 0.736, 2.601, 8.636], ["Ru", 3.334, 3.251, 8.636], ["Ru", 5.931, 3.901, 8.636], ["Ru", 8.529, 4.551, 8.636], ["Ru", 1.472, 5.201, 8.636], ["Ru", 4.07, 5.851, 8.636], ["Ru", 6.668, 6.501, 8.636], ["Ru", 9.266, 7.151, 8.636], ["Ru", 2.209, 7.801, 8.636], ["Ru", 4.807, 8.451, 8.636], ["Ru", 7.405, 9.101, 8.636], ["Ru", 10.002, 9.75, 8.636], ["Ru", 11.491, 9.314, 6.5], ["Ru", 4.434, 9.964, 6.5], ["Ru", 4.085, 0.215, 6.5], ["Ru", 6.683, 0.865, 6.5], ["Ru", 9.281, 1.515, 6.5], ["Ru", 2.224, 2.165, 6.5], ["Ru", 4.822, 2.815, 6.5], ["Ru", 7.42, 3.464, 6.5], ["Ru", 10.018, 4.114, 6.5], ["Ru", 2.961, 4.764, 6.5], ["Ru", 5.558, 5.414, 6.5], ["Ru", 8.156, 6.064, 6.5], ["Ru", 10.754, 6.714, 6.5], ["Ru", 3.697, 7.364, 6.5], ["Ru", 6.295, 8.014, 6.5], ["Ru", 8.893, 8.664, 6.5], ["Ru", 3.631, 4.341, 28.128], ["Ru", 6.229, 4.991, 28.128], ["Ru", 8.826, 5.641, 28.128], ["Ru", 11.424, 6.291, 28.128], ["Ru", 4.367, 6.94, 28.128], ["Ru", 6.965, 7.59, 28.128], ["Ru", 9.563, 8.24, 28.128], ["Ru", 12.161, 8.89, 28.128], ["Ru", 5.104, 9.54, 28.128], ["Ru", 7.702, 10.19, 28.128], ["Ru", 7.353, 0.441, 28.128], ["Ru", 9.951, 1.091, 28.128], ["Ru", 2.894, 1.741, 28.128], ["Ru", 5.492, 2.391, 28.128], ["Ru", 8.09, 3.041, 28.128], ["Ru", 10.688, 3.691, 28.128], ["Ru", 4.74, 5.428, 30.264], ["Ru", 7.338, 6.077, 30.264], ["Ru", 9.936, 6.727, 30.264], ["Ru", 2.879, 7.377, 30.264], ["Ru", 5.477, 8.027, 30.264], ["Ru", 8.075, 8.677, 30.264], ["Ru", 10.673, 9.327, 30.264], ["Ru", 3.616, 9.977, 30.264], ["Ru", 3.267, 0.228, 30.264], ["Ru", 5.865, 0.878, 30.264], ["Ru", 8.463, 1.528, 30.264], ["Ru", 1.406, 2.178, 30.264], ["Ru", 4.004, 2.828, 30.264], ["Ru", 6.602, 3.478, 30.264], ["Ru", 9.199, 4.128, 30.264], ["Ru", 2.142, 4.778, 30.264], ["Ru", 11.474, 9.314, 14.784], ["Ru", 4.423, 9.936, 14.834], ["Ru", 4.078, 0.107, 14.973], ["Ru", 6.701, 0.747, 15.124], ["Ru", 9.341, 1.463, 15.174], ["Ru", 2.341, 2.131, 15.178], ["Ru", 4.932, 2.816, 15.144], ["Ru", 7.443, 3.507, 15.012], ["Ru", 9.977, 4.156, 15.016], ["Ru", 2.864, 4.794, 15.123], ["Ru", 5.469, 5.444, 15.193], ["Ru", 8.106, 6.088, 15.209], ["Ru", 10.729, 6.793, 15.198], ["Ru", 3.685, 7.467, 15.069], ["Ru", 6.294, 8.061, 14.888], ["Ru", 8.903, 8.68, 14.795], ["Ru", 9.653, 0.03, 12.819], ["Ru", 2.602, 0.674, 12.894], ["Ru", 5.196, 1.304, 12.946], ["Ru", 7.801, 1.948, 12.942], ["Ru", 0.758, 2.597, 12.963], ["Ru", 3.359, 3.251, 13.016], ["Ru", 5.934, 3.899, 12.982], ["Ru", 8.516, 4.556, 12.94], ["Ru", 11.106, 5.2, 12.968], ["Ru", 4.042, 5.841, 13.0], ["Ru", 6.647, 6.474, 12.947], ["Ru", 9.267, 7.107, 12.885], ["Ru", 2.217, 7.757, 12.861], ["Ru", 4.813, 8.427, 12.82], ["Ru", 7.412, 9.096, 12.786], ["Ru", 10.001, 9.774, 12.784], ["Ru", 11.499, 9.302, 10.739], ["Ru", 4.442, 9.97, 10.745], ["Ru", 4.086, 0.235, 10.754], ["Ru", 6.677, 0.893, 10.762], ["Ru", 9.279, 1.54, 10.772], ["Ru", 2.227, 2.185, 10.782], ["Ru", 4.818, 2.823, 10.79], ["Ru", 7.415, 3.466, 10.78], ["Ru", 10.017, 4.112, 10.782], ["Ru", 2.959, 4.759, 10.789], ["Ru", 5.544, 5.405, 10.792], ["Ru", 8.142, 6.053, 10.778], ["Ru", 10.751, 6.698, 10.768], ["Ru", 3.695, 7.341, 10.759], ["Ru", 6.295, 7.991, 10.741], ["Ru", 8.899, 8.645, 10.733], ["Ti", 0.969, 2.813, 17.339], ["Ti", 7.757, 1.909, 17.298], ["Ti", 4.881, 0.946, 17.27], ["Ti", 1.994, -0.003, 17.21], ["Ti", 11.678, 9.431, 17.181], ["Ti", 8.677, 8.39, 17.191], ["Ti", 5.792, 7.447, 17.266], ["Ti", 2.935, 6.505, 17.369], ["Ti", 9.722, 5.563, 17.386], ["Ti", 6.831, 4.648, 17.39], ["Ti", 3.885, 3.729, 17.407], ["N", 8.733, 3.739, 17.512], ["N", 5.769, 2.8, 17.395], ["N", 2.868, 1.871, 17.347], ["N", 9.643, 0.941, 17.304], ["N", 6.765, 0.017, 17.271], ["N", 6.81, 9.424, 17.284], ["N", 3.898, 8.404, 17.277], ["N", 10.676, 7.456, 17.318], ["N", 7.812, 6.516, 17.372], ["N", 4.934, 5.584, 17.409], ["N", 2.029, 4.664, 17.46], ["Ti", 8.673, 3.675, 19.552], ["Ti", 5.786, 2.726, 19.489], ["Ti", 2.913, 1.764, 19.465], ["Ti", 9.698, 0.863, 19.421], ["Ti", 9.725, 10.343, 19.356], ["Ti", 6.782, 9.427, 19.375], ["Ti", 3.894, 8.51, 19.379], ["Ti", 10.681, 7.567, 19.401], ["Ti", 7.825, 6.626, 19.504], ["Ti", 4.935, 5.68, 19.575], ["Ti", 1.932, 4.635, 19.582], ["N", 6.802, 4.642, 19.482], ["N", 3.904, 3.656, 19.492], ["N", 1.026, 2.733, 19.458], ["N", 7.799, 1.803, 19.414], ["N", 4.896, 0.873, 19.362], ["N", 4.877, 10.333, 19.251], ["N", 11.583, 9.409, 19.31], ["N", 8.681, 8.489, 19.357], ["N", 5.804, 7.556, 19.396], ["N", 2.941, 6.617, 19.451], ["N", 9.716, 5.664, 19.487], ["Ru", 4.73, 5.411, 21.972], ["Ru", 7.338, 6.035, 21.885], ["Ru", 9.948, 6.627, 21.709], ["Ru", 2.904, 7.293, 21.569], ["Ru", 5.525, 8.002, 21.555], ["Ru", 8.163, 8.647, 21.569], ["Ru", 10.771, 9.299, 21.633], ["Ru", 3.661, 9.935, 21.745], ["Ru", 3.248, 0.186, 21.755], ["Ru", 5.761, 0.872, 21.631], ["Ru", 8.343, 1.562, 21.586], ["Ru", 1.342, 2.227, 21.589], ["Ru", 3.984, 2.941, 21.634], ["Ru", 6.609, 3.591, 21.778], ["Ru", 9.21, 4.161, 21.924], ["Ru", 2.16, 4.778, 21.979], ["Ru", 3.632, 4.316, 23.979], ["Ru", 6.222, 4.994, 23.978], ["Ru", 8.82, 5.663, 23.948], ["Ru", 11.417, 6.334, 23.905], ["Ru", 4.366, 6.984, 23.881], ["Ru", 6.985, 7.62, 23.822], ["Ru", 9.592, 8.252, 23.765], ["Ru", 2.527, 8.892, 23.793], ["Ru", 5.118, 9.536, 23.824], ["Ru", 7.701, 10.192, 23.787], ["Ru", 7.329, 0.442, 23.746], ["Ru", 9.928, 1.096, 23.799], ["Ru", 2.885, 1.745, 23.822], ["Ru", 5.491, 2.39, 23.817], ["Ru", 8.085, 3.02, 23.864], ["Ru", 1.033, 3.663, 23.941], ["Ru", 4.734, 5.446, 26.031], ["Ru", 7.338, 6.1, 26.023], ["Ru", 9.939, 6.75, 26.006], ["Ru", 2.882, 7.394, 25.996], ["Ru", 5.49, 8.039, 25.987], ["Ru", 8.09, 8.686, 25.972], ["Ru", 10.675, 9.333, 25.974], ["Ru", 3.616, 9.98, 25.981], ["Ru", 3.271, 0.227, 25.985], ["Ru", 5.869, 0.87, 25.974], ["Ru", 8.46, 1.509, 25.982], ["Ru", 1.407, 2.153, 25.991], ["Ru", 4.01, 2.8, 26.001], ["Ru", 6.602, 3.457, 26.009], ["Ru", 9.192, 4.12, 26.018], ["Ru", 2.135, 4.788, 26.024]]}, "run_times": ["r²SCAN relaxation of a bulk crystal, in our DFT code, 2 runs (2 atoms): 6 to 8 s each on 8 vCPUs (AMD EPYC).", "r²SCAN relaxation of the bulk crystals on their common plane lattice, in our DFT code (2 atoms): 112 s on 8 vCPUs (AMD EPYC).", "search for the stack's forms with the learned potentials PET-MAD-XS and PET-MAD, 2 runs (204 atoms): 1,218 to 2,521 s each on 16 vCPUs (AMD EPYC, Intel Xeon).", "r²SCAN relaxation of the stack, in our DFT code, 6 runs (201 to 204 atoms): 48 to 154 s each on one H200.", "r²SCAN single point of a strained bulk crystal, in our DFT code (2 atoms): 59 s on 8 vCPUs (AMD EPYC).", "r²SCAN single point, in our DFT code, 2 runs (80 to 204 atoms): 43 to 125 s each on one H200.", "r²SCAN relaxation of one of the parted halves, in our DFT code, 2 runs (80 to 124 atoms): 14 to 27 s each on one H200.", "r²SCAN single point, in our DFT code (124 atoms): 80 s on one H100.", "PBEsol relaxation of a bulk crystal, in our DFT code (2 atoms): 10 s on 8 vCPUs (AMD EPYC).", "PBEsol single point, in our DFT code, 3 runs (80 to 204 atoms): 33 to 69 s each on one H200.", "RPBE relaxation of a bulk crystal, in our DFT code (2 atoms): 10 s on 8 vCPUs (AMD EPYC).", "RPBE single point, in our DFT code, 3 runs (80 to 204 atoms): 30 to 69 s each on one H200.", "r²SCAN transmission in our DFT code (380 atoms): 278 s on one H200.", "PBEsol transmission in our DFT code (380 atoms): 237 s on one H200.", "LAK transmission in our DFT code (380 atoms): 298 s on one H200."]}